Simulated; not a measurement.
{"step": "SiI2* → SiI* + I*", "face": "CoSi₂(111)", "about": "Part of a network of reactions for the thermal atomic layer deposition of CoSi2 on itself. The slab was cut from the crystal at rev-vdW-DF2's lattice (a = 5.349 Å), and is 10.7 Å thick, with its lowest 50% of atoms held and Si outermost. In rev-vdW-DF2 it had the lowest surface energy of 18 endings of 9 low-index faces that aren't polar, each in its smallest cell, at chemical potentials midway between those of the film's equilibria with its two neighbouring solids. In rev-vdW-DF2's tests of this slab with Cl, CO and an adatom, a finer k-mesh than the energies' moved an energy of adsorption by up to 0.02 eV (1.6%), a wider cell (where the site was the same) by 0.01 eV (1.2%), and more held layers by 0.09 eV (7.5%), where the percentages are of those energies' mean size.", "method": "Plane-wave PAW DFT in our DFT code. rev-vdW-DF2 made the structures and vibrations, from starts that learned potentials proposed, and r²SCAN+rVV10, optB88-vdW and RPBE are single points on those structures. optB88-vdW is close kin to rev-vdW-DF2, so their agreement shows little, and RPBE has no dispersion, so it binds large fragments too weakly. A star marks what is adsorbed. Each fragment is alone in its cell on a clean face, where a film that grows is crowded and rough. Energies are electronic, with no zero-point energy unless they say so. The slab is Co36Si72, with its lowest 54 atoms held, in a cell of 1.12 nm² by 27.5 Å, with a dipole correction. Its k-mesh is 2×2 shifted for structures and 3×3 shifted for energies, which are extrapolated from a Gaussian smearing of 0.2 eV. Each energy had a search for lower electronic states. rev-vdW-DF2's also tested for a magnet, and the other methods have spin only where it found one. Wavenumbers are with the slab held still, so by the reduced mass the stretch of a bond to one of its atoms is too low, by up to about half where that atom is much the lighter. Reactants and products are each at their lowest found, and apart, from runs that aren't among those timed here. Free molecules and solids were relaxed in rev-vdW-DF2 too, in cells and meshes of their own, and each method has one cutoff for them and the slab. Atoms count as bonded within 1.22 times the sum of their covalent radii plus 0.1 Å, and hollows of different stacking aren't told apart.", "search": "The learned potential PET-MAD began 18 scans and 40 guesses with the bonds half made, and refined the lowest, which it also tried at 24 other places. Another learned potential climbed from 32 copies of the lowest tops. DFT tried 2 of the lowest paths, and a lower one may exist. Moves between sites and conformers are taken to be faster than the step. One calculator jumped between all these structures, which is the likely cause of any warning on its trajectory's energy.", "known_errors": ["Against 15 barriers of small molecules on Ru, Rh, Ir and NiAl, derived from measurements (three are those of functionals that match molecular beams, one of them RPBE), the mean absolute error was 0.41 eV (46% of the mean size) in rev-vdW-DF2, 0.50 (55%) in r²SCAN+rVV10, 0.35 (39%) in optB88-vdW and 0.16 (18%) in RPBE. On average rev-vdW-DF2 put the 7 from the gas 0.56 eV (77%) too low, the 5 splittings on the surface 0.29 eV (31%) too low and the 3 recombinations 0.28 eV (22%) too high. In rev-vdW-DF2, 29 differences between them of over 0.2 eV (0.87 on average) were 58% off, and 86% had the right sign. So rev-vdW-DF2 missed our pass mark (0.2 eV and 25%, with differences under 50% off and 85% right in sign). RPBE met it. Trends between faces are barely tested. No measured case had a halogen, a precursor or a large ligand, or was on Mo or a silicide.", "A random 162 steps were searched again on PET-MAD alone, about three times as hard and from another seed. In rev-vdW-DF2 its top was over 0.1 eV lower (about 14% of a typical barrier) in 24, and that much higher in 11. Only 10 of the lower ones were converged saddles that lead to the products, and those were at most 0.5 eV lower.", "As a test of the program alone, VASP made r²SCAN+rVV10 single points on the same structures for 1099 steps of smaller fragments without spin. Its barriers differed from our DFT code's by a mean 0.004 eV (0.6% of their mean size), and by at most 0.03."], "outcome": "The top is a saddle that was converged on DFT's forces, with a negative curvature along its mode. DFT relaxations from its two sides gave the structures before and after it. Those could stop at 0.05 eV/Å, so either may be a shelf and no true minimum.", "top_above_the_reactants_eV": {"rev-vdW-DF2": 0.16, "r²SCAN+rVV10": 0.15, "optB88-vdW": 0.22, "RPBE": 0.26, "range": "0.11 eV, 56% of their mean size (0.07 eV without RPBE)"}, "top_above_the_free_molecule_eV": {"rev-vdW-DF2": -2.3, "r²SCAN+rVV10": -2.76, "optB88-vdW": -2.18, "RPBE": -1.36, "range": "1.40 eV, 65% of their mean size (0.58 eV without RPBE)", "signs": "agree"}, "reaction_energy_eV": {"rev-vdW-DF2": -0.38, "r²SCAN+rVV10": -0.65, "optB88-vdW": -0.21, "RPBE": -0.51, "range": "0.44 eV, 101% of their mean size (0.44 eV without RPBE)", "signs": "agree"}, "rates": {"about": "By transition-state theory, at kT/h over the highest in free energy of the top and the two sides, with no tunnelling, diffusion or count of equivalent paths. Where two fragments meet, a constant is per site, and is to be multiplied by both coverages. The adsorbate's atoms vibrate harmonically on a rigid slab, with imaginary modes and those under 50 cm⁻¹ raised to that, which understates the entropy of what is loosely bound.", "°C": [200, 300, 400], "forward": {"rev-vdW-DF2_zero_point_change_to_the_top_eV": -0.01, "rev-vdW-DF2_prefactor_over_the_top_at_300_°C_per_s": "2.7e+12", "log10_rate_constant_per_s": {"rev-vdW-DF2": [10.9, 11.2, 11.4], "r²SCAN+rVV10": [10.9, 11.2, 11.4], "optB88-vdW": [10.2, 10.6, 10.9], "RPBE": [9.8, 10.3, 10.6], "range": [1.1, 0.9, 0.8], "range_without_RPBE": [0.7, 0.6, 0.5]}}, "backward": {"rev-vdW-DF2_zero_point_change_to_the_top_eV": -0.01, "rev-vdW-DF2_prefactor_over_the_top_at_300_°C_per_s": "2.4e+12", "log10_rate_constant_per_s": {"rev-vdW-DF2": [6.7, 7.7, 8.4], "r²SCAN+rVV10": [3.8, 5.3, 6.4], "optB88-vdW": [7.9, 8.7, 9.2], "RPBE": [4.3, 5.7, 6.7], "range": [4.1, 3.4, 2.8], "range_without_RPBE": [4.1, 3.4, 2.8]}}, "from_the_gas": {"about": "Of an ideal gas that is trapped at every collision, and then either leaves or takes this step, on 15 sites a nm².", "collisions_per_site_and_s_at_10_Pa": [4800.0, 4400.0, 4000.0], "log10_chance_per_collision": {"rev-vdW-DF2": [0.0, 0.0, 0.0], "r²SCAN+rVV10": [0.0, 0.0, 0.0], "optB88-vdW": [0.0, 0.0, 0.0], "RPBE": [0.0, 0.0, 0.0], "range": [0.0, 0.0, 0.0], "range_without_RPBE": [0.0, 0.0, 0.0]}}}, "in_rev-vdW-DF2": {"apart": {"SiI2*": "Si to 1 Co and 1 Si", "I*": "I to 1 Co and 1 Si", "SiI*": "Si to 3 Co and 4 Si"}, "along_the_path": {"before": {"eV_against_the_top_on_the_structures_mesh": -0.08, "parting_Si2–I3_Å": 2.87, "bonded": "Si to 1 Co and 2 Si; I to 1 Co and 2 Si"}, "top": {"eV_against_the_top_on_the_structures_mesh": 0.0, "parting_Si2–I3_Å": 3.31, "bonded": "Si to 1 Co and 2 Si; I to 1 Co and 1 Si"}, "after": {"eV_against_the_top_on_the_structures_mesh": -0.2, "parting_Si2–I3_Å": 3.93, "bonded": "I to 1 Si; Si to 1 Co and 2 Si; I to 1 Co and 1 Si"}}, "at_the_top": {"bonds_to_the_slab_Å": {"Si2–Co(s)": [2.22], "Si2–Si(s)": [2.4, 2.57], "I3–Co(s)": [2.66], "I3–Si(s)": [2.79]}, "own_bonds_Å": {"I1–Si2": 2.49}, "bader_charge_e": -0.14, "bader_charges_e": {"I1": -0.4, "Si2": 0.48, "I3": -0.22}, "work_function_eV": {"clean": 5.15, "with_it": 4.89}, "d_band_centre_of_the_bonded_atoms_when_clean_eV": -1.26, "largest_move_of_a_slab_atom_Å": 0.15, "wavenumbers_cm-1": "15i 22 25 40 78 104 175 199 409", "structure_Å": "I1 0.00 0.00 3.45; Si2 0.10 -1.51 1.47; I3 -1.38 -4.40 2.08; Co(s) -0.01 -1.00 -0.69; Si(s) 1.95 -2.21 0.13; Si(s) -1.94 -2.06 0.01; Co(s) -1.87 -4.30 -0.54; Si(s) 0.09 -5.48 -0.03"}}, "notes": ["No barrier was sought between the gas and its adsorbed state."], "run_times": ["a search for a fragment's poses with the learned potential PET-MAD (111 atoms): 676 s on 16 vCPUs (AMD EPYC).", "a search for a step's saddles with the learned potential PET-MAD (111 atoms): 1,720 s on 16 vCPUs (AMD EPYC).", "rev-vdW-DF2 search for a saddle and its ends in our DFT code, with the learned potential PET-MAD choosing the steps, 2 runs (111 atoms): 599 to 658 s each on 16 vCPUs (AMD EPYC).", "rev-vdW-DF2 relaxation of a slab in our DFT code (108 atoms): 32 s on 16 vCPUs (AMD EPYC).", "rev-vdW-DF2 single point on a slab in our DFT code, with a search for lower electronic states, 3 runs (108 to 111 atoms): 19 to 414 s each on 16 vCPUs (AMD EPYC).", "r²SCAN+rVV10 single point on a slab in our DFT code, with a search for lower electronic states, 2 runs (108 to 111 atoms): 115 to 429 s each on 16 vCPUs (AMD EPYC, Intel Xeon).", "optB88-vdW single point on a slab in our DFT code, with a search for lower electronic states, 2 runs (108 to 111 atoms): 45 to 102 s each on 16 vCPUs (AMD EPYC).", "RPBE single point on a slab in our DFT code, with a search for lower electronic states, 2 runs (108 to 111 atoms): 34 to 48 s each on 16 vCPUs (AMD EPYC).", "searches for saddles and their ends with a learned potential, and not DFT (111 atoms): 21 s on one shared H100.", "rev-vdW-DF2 force constants of an adsorbate by finite differences in our DFT code (111 atoms): 410 s on 16 vCPUs (AMD EPYC)."]}